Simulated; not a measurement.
{"formula": "AgZn2F6", "space_group": "P4_2/mnm", "property": "magnetic ordering temperature, exchange couplings and magnons", "method": {"name": "r²SCAN fit to collinear orders' energies, with a classical Monte Carlo", "program": "The DFT code and UppASD 6.0.2", "known_error": "Our tests had too few crystals with such spins to give its error."}, "notes": ["These values belong to the calculated collinear order, which may well not be the real one, and another order would have others.", "The couplings are from the energies of collinear orders, with the relaxed crystal held. 10 runs were made, in cells of up to 36 atoms. The k-meshes have 36 to 72 points.", "The model leaves out anisotropy, which can hold a collinear order against a small gain.", "The Curie–Weiss temperature is much rougher than an ordering temperature, and can have the wrong sign where couplings compete.", "A coupling's neighbours are the number of such pairs that an atom of its first site has, on average.", "With the same couplings, quantum spins S would have mean-field and Curie–Weiss temperatures (S + 1)/S times as large as these classical ones.", "The remaining notes are on the crystal's structure and ground state.", "r²SCAN can choose the wrong magnetic order, or give one to a crystal that really has none."], "caution": "The crystal's structure or ground state is in some doubt; see the notes after the results.", "values": {"neel_temperature_K": 3.0, "mean_field_temperature_K": 44, "curie_weiss_temperature_K": -50, "model_keeps_the_order": false, "magnon_bandwidth_meV": null, "mean_spins_with_what_they_induce_μB": {"Ag": 1.0}, "chief_couplings": [{"pair": "Ag–Ag", "distance_Å": 4.74, "neighbours": 4, "spins": "half opposed", "J_meV": -0.42}, {"pair": "Ag–Ag", "distance_Å": 6.01, "neighbours": 8, "spins": "half opposed", "J_meV": 0.03}, {"pair": "Ag–Ag", "distance_Å": 6.7, "neighbours": 2, "spins": "opposed", "J_meV": -5.68}]}, "structure": {"cell": {"a": 4.739, "c": 9.983}, "sites": [["Ag", "2a", 0, 0, 0], ["Zn", "4e", 0, 0, 0.3303], ["F", "4f", 0.3118, 0.3118, 0], ["F", "8j", 0.2925, 0.2925, 0.3192]], "relaxed_in": "r²SCAN", "starting_structure": "a calculated one from the Alexandria database"}, "ground_state": {"method": "r²SCAN", "program": "dft", "energy_above_hull_meV_per_atom": 38, "magnetic_order": "antiferromagnetic"}, "notes_on_the_results": {"notes": ["They are fitted to E = −Σ J e·e over pairs of unit vectors, so a positive J favours parallel spins. There are 3 couplings, out to 6.7 Å, which take in those of longer bonds. The fit has no separate term for one bond within that reach, at 6.70 Å, so its coupling is either missing or taken in by others. The fit misses the energies by 0.00 meV per spin, where those energies span 12 meV per spin. Divalent silver is like divalent copper, for which KCuF₃ came out over four times too warm, and it has hardly been tested here.", "All of one atom's couplings add up to: Ag +11.4 meV. In such a sum each counts as positive where it favours this order. In the model, parallel spins lie 12 meV per spin above this order, with the structure held.", "Cooling periodic samples in UppASD finds nothing that counts as another order, but minimising the model's energy in our own scripts finds a coplanar state, such as a spiral, 0.02 meV per spin below this order. That gain is 0.3% of that state's energy. In that state the Ag–Ag pairs at 4.74 Å that are parallel in this order have a mean cosine of −0.07, and the Ag–Ag pairs at 4.74 Å that are opposed in this order have a mean cosine of 0.00.", "In a classical Monte Carlo (UppASD) a sample that wasn't shaped for the lower state orders at 3.0 K, against 44 K in mean field. That state isn't the collinear order that was calculated, but is nearly level with it and has no net moment either, so those temperatures are taken for the crystal's. In one direction its order has next to no stiffness, since its layers or chains are hardly coupled or since couplings cancel, and a lone layer or chain of such spins never quite orders. So the Monte Carlo's figure is only an estimate: the temperature at which the order spreads across the finite sample that was simulated, or across one of its layers. Whether and where the real crystal orders would depend on its anisotropy and on quantum fluctuations, which are left out.", "The remaining notes are on the crystal's structure and ground state.", "Without a U, the gap in r²SCAN of a compound with moments on an open d shell can be several times too narrow."]}, "run_times": {"this_property": ["r²SCAN single point, 8 runs (36 atoms, spin-polarised): from 9 s (36 k-points) to 26 s (54 k-points) on 16 vCPUs (AMD EPYC), summing to 2.3 min.", "r²SCAN single point, 2 runs (18 atoms, 72 k-points, spin-polarised): 15 to 20 s each on 4 vCPUs (AMD EPYC).", "UppASD, classical Heisenberg Monte Carlo temperature scan with the model's ground state, 2 runs (4 spins and 28 couplings per cell, supercells of some thousands of spins): 64 s to 5.8 min each on 16 vCPUs (AMD EPYC).", "Together these used 2.5 vCPU-hours."]}}